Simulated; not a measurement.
{"formula": "Ti6Pd5Au", "space_group": "Immm", "property": "magnetic moments under pressure", "method": {"name": "r²SCAN, from cells of slightly less and more volume with the shape and atoms relaxed, at 0 K", "program": "dft", "known_error": "In our tests of r²SCAN on three strongly magnetic metals, the net moment's fall with pressure was within 12% of the measured one in two of them, but three times too small in YFe₂, and in 29 crystals whose d ln m/d ln V was 1 or more, another meta-GGA found no magnetic order in half, and typically differed by a factor of two in the rest."}, "notes": ["The values leave out spin–orbit coupling.", "The remaining notes are on the crystal's structure and ground state.", "r²SCAN can give a metal moments that are too large, or that the real one lacks, and can choose the wrong order."], "values": {"log_moment_slope_with_log_volume": 1.08, "hydrostatic_bulk_modulus_GPa": 161}, "structure": {"cell": {"a": 4, "b": 7.817, "c": 12.003}, "sites": [["Ti", "4g", 0, 0.2445, 0], ["Ti", "8l", 0, 0.2529, 0.3324], ["Pd", "2b", 0, 0.5, 0.5], ["Pd", "4i", 0, 0, 0.1675], ["Pd", "4j", 0.5, 0, 0.3331], ["Au", "2c", 0.5, 0.5, 0]], "relaxed_in": "r²SCAN", "starting_structure": "a calculated one from the Alexandria database"}, "ground_state": {"method": "r²SCAN", "program": "dft", "energy_above_hull_meV_per_atom": 21, "magnetic_order": "antiferromagnetic"}, "notes_on_the_results": {"notes": ["With 2% less and more volume (steps of 0.02 in ln V), and the shape and atoms relaxed, in the same magnetic order, the pressure changes by +3.39 and −3.07 GPa, which is a bulk modulus of 161 GPa. Each 1% of volume changes a by 0.38%, b by 0.25% and c by 0.38%.", "The integral of the spin density's size, which is 0.44 μB per atom, changes by −2.10% when squeezed and by +2.24% when stretched, so d ln m/d ln V is 1.08."]}, "run_times": {"this_property": ["r²SCAN relaxation in a fixed cell, 6 runs (24 atoms, 240 k-points, spin-polarised): from 1.7 min (2 steps) to 4.6 min (3 steps) on 16 vCPUs (Intel Xeon), summing to 18 min."]}}